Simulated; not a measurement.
{"formula": "Ba4Lu6O13", "space_group": "Iba2", "property": "band gap under pressure", "method": {"name": "r²SCAN, from cells of slightly less and more volume with the shape and atoms relaxed, at 0 K", "program": "dft", "known_error": "In our tests of r²SCAN on nine mostly stiff crystals without moments, the gap's dE/d ln V was on average 1.0 eV from the measured one and its dE/dP 7 meV per GPa, though a soft crystal's error per GPa can be many times that."}, "notes": ["The remaining notes are on the crystal's structure and ground state.", "The gap in r²SCAN is typically 20 to 30% too narrow, by our tests."], "values": {"gap_slope_with_pressure_meV_per_GPa": -17.7, "gap_slope_with_log_volume_eV": 1.9, "least_direct_gap_slope_with_log_volume_eV": 1.9, "hydrostatic_bulk_modulus_GPa": 107}, "structure": {"cell": {"a": 12.184, "b": 20.907, "c": 5.982}, "sites": [["Ba", "8c", 0.1202, 0.3337, 0], ["Ba", "8c", 0.1423, 0.1584, 0.0056], ["Lu", "8c", 0.1036, 0.4502, 0.5117], ["Lu", "8c", 0.1233, 0.2419, 0.5012], ["Lu", "8c", 0.129, 0.0351, 0.5758], ["O", "4a", 0, 0, 0.3146], ["O", "8c", 0.0037, 0.2351, 0.7591], ["O", "8c", 0.0671, 0.4507, 0.8644], ["O", "8c", 0.1162, 0.3512, 0.4814], ["O", "8c", 0.1442, 0.1307, 0.5038], ["O", "8c", 0.2267, 0.0315, 0.8869], ["O", "8c", 0.2495, 0.2534, 0.7513]], "relaxed_in": "r²SCAN", "starting_structure": "a calculated one from the Materials Project"}, "ground_state": {"method": "r²SCAN", "program": "dft", "energy_above_hull_meV_per_atom": 64, "band_gap_eV": 2.56, "magnetic_order": "none"}, "notes_on_the_results": {"notes": ["With 2% less and more volume (steps of 0.02 in ln V), and the shape and atoms relaxed, the pressure changes by +2.23 and −2.05 GPa, which is a bulk modulus of 107 GPa. Each 1% of volume changes a by 0.32%, b by 0.34% and c by 0.34%.", "The r²SCAN gap changes by −38 meV when squeezed and by +38 meV when stretched, so dE/d ln V is 1.90 eV and dE/dP is −17.7 meV per GPa.", "The gap stays direct, so the least direct gap has nearly the same slope.", "The remaining notes are on the crystal's structure and ground state.", "The crystal's relaxation began in space group P1 with 46 atoms in the primitive cell, and ended within 0.03 Å of the higher symmetry of space group Iba2."]}, "run_times": {"this_property": ["r²SCAN relaxation in a fixed cell, 9 runs (46 atoms, 60 k-points): from 2.4 min (5 steps) to 9.6 min (6 steps) on 16 vCPUs, summing to 52 min.", "r²SCAN single point with band energies, 3 runs (46 atoms, 16 k-points, bands at 50 k-points): 61 s to 2.6 min each on 16 vCPUs, summing to 5.9 min.", "Together these used 16 vCPU-hours."]}}